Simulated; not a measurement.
{"material": "amorphous Ge₀.₈Sc₀.₂O₁.₉ on 4H-SiC", "family": "amorphous insulators on GaN and silicon carbide", "design": {"channel": "4H-SiC", "host": "Ge", "guest": "Sc", "share": 0.2, "nitrogen": 0}, "what": "one periodic stack of amorphous Ge₀.₈Sc₀.₂O₁.₉ and 4H-SiC(0001), with two interfaces", "formula": "Sc8C120Ge32H24O88Si120", "method": "Quenched from the melt with the learned potential PET-MAD, and partly relaxed in r²SCAN with the channel's inner planes held. The barriers use this stack's line-up, HSE06 edges for the channel, and dielectric-dependent PBE0 edges for the vibrating glass. The channel is two mirrored halves, whose backs are capped with hydrogen and face each other across a gap.", "check_against_measurements": {"summary": "Barriers for holes were compared with 18 photoemission values from three groups, mostly of simple oxides on GaN. A change of insulator within one group's values was 0.63 eV off, against 1.03 eV for predicting no change, but among the metal oxides alone it was hardly better than predicting no change. Barriers for electrons failed the same check (1.6 eV off, no better than no change), and oxynitrides, the interface's own dipole and the other properties are unchecked.", "properties": {"barrier for holes": {"bar": "missed, with an error in a change of 0.63 eV, where 0.5 was allowed and predicting no change gives 1.03", "least_change_taken_as_resolved": "0.65 eV"}}, "failed": {"barrier for electrons": "an error in a change of 1.63 eV, against a bar of 0.50 and 1.60 for predicting no change"}}, "known_limit": "Against 12 measured cases on GaN and SiC, ten of this method's conduction edges were within about 0.8 eV, as often high as low. MgO's was about 3 eV too low, and that of an oxide of Al and Ti 1.5 eV too high. So a change in the barrier for electrons between insulators was no better than predicting none.", "caveats": ["By our own rule, a cell is partly crystallised if its cations' strongest Bragg peak is over half a perfect crystal's. Glassy ones have 0.15 to 0.4 of it, and some lie between.", "The hybrid's gaps of these glasses can miss those of real films by about 2 eV either way. Silica's is 9.9 eV against a measured 8.9 (Afanas'ev and Stesmans, 2000), and MgO's barriers on GaN are 2.3 eV for holes and 0.1 for electrons, against a measured 1.2 and 2.8 (Supardan and colleagues, 2019)."], "quench_ps": 13.8, "partly_crystallised": false, "strongest_bragg_peak_of_the_cations": 0.233, "barriers_ev": {"electrons": 0.744, "holes": 2.399}, "r2scan_gap_at_one_k_point_ev": 0.011, "largest_force_left_ev_angstrom": 0.085, "structure_from_learned_potential": {"lattice_angstrom": [[9.228, 5.328, 0.0], [-9.228, 5.328, 0.0], [0.0, 0.0, 47.9]], "sites_fractional": [["Si", 0.0077, 0.5056, 0.5715], ["Si", 0.1696, 0.8358, 0.5727], ["Si", 0.0068, 0.0058, 0.5714], ["Si", 0.1721, 0.3401, 0.5711], ["Si", 0.3399, 0.676, 0.5734], ["Si", 0.3369, 0.173, 0.5732], ["Si", 0.4987, 0.5007, 0.5728], ["Si", 0.6689, 0.837, 0.5716], ["Si", 0.5057, 0.0042, 0.5709], ["Si", 0.6706, 0.3335, 0.5731], ["Si", 0.834, 0.6753, 0.5735], ["Si", 0.8361, 0.1716, 0.5722], ["C", 0.1718, 0.672, 0.5587], ["C", 0.3355, 0.0048, 0.5598], ["C", 0.1719, 0.1722, 0.5583], ["C", 0.3372, 0.5069, 0.5586], ["C", 0.5047, 0.8376, 0.5579], ["C", 0.5044, 0.3363, 0.5595], ["C", 0.6663, 0.6681, 0.5593], ["C", 0.8374, 0.0042, 0.5592], ["C", 0.6715, 0.1713, 0.5579], ["C", 0.8366, 0.5058, 0.5607], ["C", 0.0028, 0.8362, 0.559], ["C", 0.0032, 0.3366, 0.5586], ["Si", 0.1678, 0.6677, 0.5198], ["Si", 0.3333, 0.001, 0.5201], ["Si", 0.1678, 0.1676, 0.5195], ["Si", 0.3342, 0.5017, 0.5198], ["Si", 0.5005, 0.8334, 0.5194], ["Si", 0.5007, 0.3335, 0.5201], ["Si", 0.6661, 0.6664, 0.5199], ["Si", 0.8338, 0.0008, 0.5198], ["Si", 0.6675, 0.1676, 0.5194], ["Si", 0.8336, 0.5012, 0.5205], ["Si", 0.0003, 0.8333, 0.5199], ["Si", 0.0004, 0.3337, 0.5196], ["C", 0.1667, 0.5, 0.5065], ["C", 0.3333, 0.8333, 0.5065], ["C", 0.1667, 1.0, 0.5065], ["C", 0.3333, 0.3333, 0.5065], ["C", 0.5, 0.6667, 0.5065], ["C", 0.5, 0.1667, 0.5065], ["C", 0.6667, 0.5, 0.5065], ["C", 0.8333, 0.8333, 0.5065], ["C", 0.6667, 1.0, 0.5065], ["C", 0.8333, 0.3333, 0.5065], ["C", 0.0, 0.6667, 0.5065], ["C", 0.0, 0.1667, 0.5065], ["Si", 0.1667, 0.5, 0.467], ["Si", 0.3333, 0.8333, 0.467], ["Si", 0.1667, 1.0, 0.467], ["Si", 0.3333, 0.3333, 0.467], ["Si", 0.5, 0.6667, 0.467], ["Si", 0.5, 0.1667, 0.467], ["Si", 0.6667, 0.5, 0.467], ["Si", 0.8333, 0.8333, 0.467], ["Si", 0.6667, 1.0, 0.467], ["Si", 0.8333, 0.3333, 0.467], ["Si", 0.0, 0.6667, 0.467], ["Si", 0.0, 0.1667, 0.467], ["C", 0.1667, 0.6667, 0.4538], ["C", 0.3333, 0.0, 0.4538], ["C", 0.1667, 0.1667, 0.4538], ["C", 0.3333, 0.5, 0.4538], ["C", 0.5, 0.8333, 0.4538], ["C", 0.5, 0.3333, 0.4538], ["C", 0.6667, 0.6667, 0.4538], ["C", 0.8333, 0.0, 0.4538], ["C", 0.6667, 0.1667, 0.4538], ["C", 0.8333, 0.5, 0.4538], ["C", 0.0, 0.8333, 0.4538], ["C", 0.0, 0.3333, 0.4538], ["Si", 0.1667, 0.6667, 0.4144], ["Si", 0.3333, 0.0, 0.4144], ["Si", 0.1667, 0.1667, 0.4144], ["Si", 0.3333, 0.5, 0.4144], ["Si", 0.5, 0.8333, 0.4144], ["Si", 0.5, 0.3333, 0.4144], ["Si", 0.6667, 0.6667, 0.4144], ["Si", 0.8333, 0.0, 0.4144], ["Si", 0.6667, 0.1667, 0.4144], ["Si", 0.8333, 0.5, 0.4144], ["Si", 0.0, 0.8333, 0.4144], ["Si", 0.0, 0.3333, 0.4144], ["C", 1.0, 0.5, 0.4014], ["C", 0.1667, 0.8333, 0.4014], ["C", 0.0, 0.0, 0.4014], ["C", 0.1667, 0.3333, 0.4014], ["C", 0.3333, 0.6667, 0.4014], ["C", 0.3333, 0.1667, 0.4014], ["C", 0.5, 0.5, 0.4014], ["C", 0.6667, 0.8333, 0.4014], ["C", 0.5, 1.0, 0.4014], ["C", 0.6667, 0.3333, 0.4014], ["C", 0.8333, 0.6667, 0.4014], ["C", 0.8333, 0.1667, 0.4014], ["Si", 1.0, 0.5, 0.3619], ["Si", 0.1667, 0.8333, 0.3619], ["Si", 0.0, 0.0, 0.3619], ["Si", 0.1667, 0.3333, 0.3619], ["Si", 0.3333, 0.6667, 0.3619], ["Si", 0.3333, 0.1667, 0.3619], ["Si", 0.5, 0.5, 0.3619], ["Si", 0.6667, 0.8333, 0.3619], ["Si", 0.5, 1.0, 0.3619], ["Si", 0.6667, 0.3333, 0.3619], ["Si", 0.8333, 0.6667, 0.3619], ["Si", 0.8333, 0.1667, 0.3619], ["C", 0.1667, 0.6667, 0.3487], ["C", 0.3333, 0.0, 0.3487], ["C", 0.1667, 0.1667, 0.3487], ["C", 0.3333, 0.5, 0.3487], ["C", 0.5, 0.8333, 0.3487], ["C", 0.5, 0.3333, 0.3487], ["C", 0.6667, 0.6667, 0.3487], ["C", 0.8333, 0.0, 0.3487], ["C", 0.6667, 0.1667, 0.3487], ["C", 0.8333, 0.5, 0.3487], ["C", 0.0, 0.8333, 0.3487], ["C", 0.0, 0.3333, 0.3487], ["H", 0.1667, 0.6667, 0.3264], ["H", 0.3333, 0.0, 0.3264], ["H", 0.1667, 0.1667, 0.3264], ["H", 0.3333, 0.5, 0.3264], ["H", 0.5, 0.8333, 0.3264], ["H", 0.5, 0.3333, 0.3264], ["H", 0.6667, 0.6667, 0.3264], ["H", 0.8333, 0.0, 0.3264], ["H", 0.6667, 0.1667, 0.3264], ["H", 0.8333, 0.5, 0.3264], ["H", 0.0, 0.8333, 0.3264], ["H", 0.0, 0.3333, 0.3264], ["Si", 0.999, 0.5061, 0.9987], ["Si", 0.166, 0.8349, 0.9995], ["Si", 0.9969, 0.0003, 0.0006], ["Si", 0.1694, 0.3338, 0.9977], ["Si", 0.3321, 0.6735, 0.9981], ["Si", 0.3305, 0.1667, 0.0006], ["Si", 0.501, 0.5067, 0.0009], ["Si", 0.6642, 0.8379, 0.9992], ["Si", 0.5026, 0.0032, 0.9998], ["Si", 0.6636, 0.3393, 0.9994], ["Si", 0.8318, 0.6702, 0.0004], ["Si", 0.8299, 0.1687, 0.9984], ["C", 0.1662, 0.6695, 0.0132], ["C", 0.3342, 0.0016, 0.0127], ["C", 0.1647, 0.1679, 0.0133], ["C", 0.3314, 0.5038, 0.0118], ["C", 0.4992, 0.8361, 0.0134], ["C", 0.497, 0.3361, 0.0135], ["C", 0.6664, 0.6728, 0.0134], ["C", 0.8314, 0.0033, 0.0129], ["C", 0.6663, 0.1723, 0.0125], ["C", 0.8308, 0.5018, 0.0134], ["C", 0.0006, 0.8361, 0.0134], ["C", 0.0008, 0.3352, 0.0105], ["Si", 0.1667, 0.6672, 0.0521], ["Si", 0.3335, 0.9998, 0.0522], ["Si", 0.1663, 0.1672, 0.0524], ["Si", 0.3324, 0.5008, 0.0517], ["Si", 0.4997, 0.8334, 0.0523], ["Si", 0.4997, 0.3338, 0.0525], ["Si", 0.6666, 0.6681, 0.0525], ["Si", 0.8327, 0.0006, 0.0522], ["Si", 0.6669, 0.1679, 0.0521], ["Si", 0.8329, 0.5001, 0.0523], ["Si", 0.0003, 0.8335, 0.0525], ["Si", 0.0003, 0.3336, 0.0512], ["C", 0.1667, 0.5, 0.0656], ["C", 0.3333, 0.8333, 0.0656], ["C", 0.1667, 1.0, 0.0656], ["C", 0.3333, 0.3333, 0.0656], ["C", 0.5, 0.6667, 0.0656], ["C", 0.5, 0.1667, 0.0656], ["C", 0.6667, 0.5, 0.0656], ["C", 0.8333, 0.8333, 0.0656], ["C", 0.6667, 1.0, 0.0656], ["C", 0.8333, 0.3333, 0.0656], ["C", 0.0, 0.6667, 0.0656], ["C", 0.0, 0.1667, 0.0656], ["Si", 0.1667, 0.5, 0.1051], ["Si", 0.3333, 0.8333, 0.1051], ["Si", 0.1667, 1.0, 0.1051], ["Si", 0.3333, 0.3333, 0.1051], ["Si", 0.5, 0.6667, 0.1051], ["Si", 0.5, 0.1667, 0.1051], ["Si", 0.6667, 0.5, 0.1051], ["Si", 0.8333, 0.8333, 0.1051], ["Si", 0.6667, 1.0, 0.1051], ["Si", 0.8333, 0.3333, 0.1051], ["Si", 0.0, 0.6667, 0.1051], ["Si", 0.0, 0.1667, 0.1051], ["C", 0.1667, 0.6667, 0.1183], ["C", 0.3333, 0.0, 0.1183], ["C", 0.1667, 0.1667, 0.1183], ["C", 0.3333, 0.5, 0.1183], ["C", 0.5, 0.8333, 0.1183], ["C", 0.5, 0.3333, 0.1183], ["C", 0.6667, 0.6667, 0.1183], ["C", 0.8333, 0.0, 0.1183], ["C", 0.6667, 0.1667, 0.1183], ["C", 0.8333, 0.5, 0.1183], ["C", 0.0, 0.8333, 0.1183], ["C", 0.0, 0.3333, 0.1183], ["Si", 0.1667, 0.6667, 0.1577], ["Si", 0.3333, 0.0, 0.1577], ["Si", 0.1667, 0.1667, 0.1577], ["Si", 0.3333, 0.5, 0.1577], ["Si", 0.5, 0.8333, 0.1577], ["Si", 0.5, 0.3333, 0.1577], ["Si", 0.6667, 0.6667, 0.1577], ["Si", 0.8333, 0.0, 0.1577], ["Si", 0.6667, 0.1667, 0.1577], ["Si", 0.8333, 0.5, 0.1577], ["Si", 0.0, 0.8333, 0.1577], ["Si", 0.0, 0.3333, 0.1577], ["C", 1.0, 0.5, 0.1707], ["C", 0.1667, 0.8333, 0.1707], ["C", 0.0, 0.0, 0.1707], ["C", 0.1667, 0.3333, 0.1707], ["C", 0.3333, 0.6667, 0.1707], ["C", 0.3333, 0.1667, 0.1707], ["C", 0.5, 0.5, 0.1707], ["C", 0.6667, 0.8333, 0.1707], ["C", 0.5, 1.0, 0.1707], ["C", 0.6667, 0.3333, 0.1707], ["C", 0.8333, 0.6667, 0.1707], ["C", 0.8333, 0.1667, 0.1707], ["Si", 1.0, 0.5, 0.2103], ["Si", 0.1667, 0.8333, 0.2103], ["Si", 0.0, 0.0, 0.2103], ["Si", 0.1667, 0.3333, 0.2103], ["Si", 0.3333, 0.6667, 0.2103], ["Si", 0.3333, 0.1667, 0.2103], ["Si", 0.5, 0.5, 0.2103], ["Si", 0.6667, 0.8333, 0.2103], ["Si", 0.5, 1.0, 0.2103], ["Si", 0.6667, 0.3333, 0.2103], ["Si", 0.8333, 0.6667, 0.2103], ["Si", 0.8333, 0.1667, 0.2103], ["C", 0.1667, 0.6667, 0.2234], ["C", 0.3333, 0.0, 0.2234], ["C", 0.1667, 0.1667, 0.2234], ["C", 0.3333, 0.5, 0.2234], ["C", 0.5, 0.8333, 0.2234], ["C", 0.5, 0.3333, 0.2234], ["C", 0.6667, 0.6667, 0.2234], ["C", 0.8333, 0.0, 0.2234], ["C", 0.6667, 0.1667, 0.2234], ["C", 0.8333, 0.5, 0.2234], ["C", 0.0, 0.8333, 0.2234], ["C", 0.0, 0.3333, 0.2234], ["H", 0.1667, 0.6667, 0.2458], ["H", 0.3333, 0.0, 0.2458], ["H", 0.1667, 0.1667, 0.2458], ["H", 0.3333, 0.5, 0.2458], ["H", 0.5, 0.8333, 0.2458], ["H", 0.5, 0.3333, 0.2458], ["H", 0.6667, 0.6667, 0.2458], ["H", 0.8333, 0.0, 0.2458], ["H", 0.6667, 0.1667, 0.2458], ["H", 0.8333, 0.5, 0.2458], ["H", 0.0, 0.8333, 0.2458], ["H", 0.0, 0.3333, 0.2458], ["O", 0.9411, 0.4752, 0.7734], ["O", 0.2662, 0.3211, 0.8748], ["O", 0.9183, 0.6468, 0.8166], ["Sc", 0.3362, 0.847, 0.9408], ["O", 0.6143, 0.3206, 0.6685], ["O", 0.1114, 0.4347, 0.7183], ["O", 0.8694, 0.3715, 0.6502], ["O", 0.1847, 0.3485, 0.6048], ["O", 0.8747, 0.4907, 0.8643], ["O", 0.3991, 0.5108, 0.7505], ["O", 0.4241, 0.3409, 0.9238], ["O", 0.184, 0.3228, 0.9633], ["Ge", 0.4166, 0.8851, 0.7278], ["O", 0.5218, 0.0093, 0.6039], ["O", 0.8168, 0.0012, 0.9204], ["O", 0.8274, 0.6978, 0.6071], ["O", 0.8563, 0.9211, 0.6505], ["O", 0.4148, 0.3047, 0.8321], ["Ge", 0.4452, 0.6215, 0.822], ["O", 0.4692, 0.1412, 0.8005], ["O", 0.2633, 0.4797, 0.8174], ["Ge", 0.2454, 0.1256, 0.7221], ["O", 0.3901, 0.4113, 0.6588], ["O", 0.1238, 0.7555, 0.8639], ["O", 0.8233, 0.1628, 0.7412], ["O", 0.5713, 0.7226, 0.6512], ["O", 0.6987, 0.3452, 0.817], ["Ge", 0.5829, 0.4399, 0.9448], ["Ge", 0.3236, 0.7815, 0.7907], ["Ge", 0.6781, 0.2085, 0.7447], ["O", 0.9832, 0.3962, 0.8222], ["O", 0.8112, 0.1569, 0.9643], ["O", 0.0743, 0.9272, 0.8407], ["O", 0.0193, 0.0104, 0.6046], ["Ge", 0.5255, 0.6614, 0.7317], ["Ge", 0.5303, 0.0972, 0.8952], ["O", 0.1411, 0.4948, 0.8769], ["Ge", 0.7269, 0.7335, 0.7823], ["O", 0.346, 0.158, 0.6928], ["O", 0.0502, 0.6512, 0.6546], ["Ge", 0.2616, 0.2411, 0.9424], ["O", 0.3233, 0.159, 0.9666], ["O", 0.9956, 0.1439, 0.8368], ["Sc", 0.7957, 0.4728, 0.6789], ["O", 0.9341, 0.6392, 0.7181], ["Ge", 0.0704, 0.5973, 0.8868], ["O", 0.6793, 0.2567, 0.9068], ["O", 0.519, 0.1036, 0.8581], ["Ge", 0.4404, 0.4105, 0.8629], ["O", 0.4816, 0.4844, 0.6067], ["Ge", 0.9232, 0.2785, 0.7142], ["O", 0.5955, 0.3948, 0.8708], ["O", 0.238, 0.6227, 0.7688], ["Sc", 0.4915, 0.1145, 0.6773], ["Ge", 0.0959, 0.777, 0.8276], ["O", 0.1339, 0.1186, 0.9182], ["Ge", 0.8675, 0.4684, 0.8277], ["O", 0.9975, 0.0017, 0.9668], ["Ge", 0.1796, 0.8267, 0.6427], ["O", 0.5454, 0.0553, 0.7144], ["O", 0.1843, 0.4829, 0.6555], ["Ge", 0.1061, 0.4877, 0.7932], ["O", 0.3356, 0.6963, 0.9646], ["O", 0.513, 0.0004, 0.9655], ["O", 0.6745, 0.3197, 0.607], ["Ge", 0.2122, 0.41, 0.7458], ["O", 0.8386, 0.1819, 0.6062], ["O", 0.2415, 0.8968, 0.8025], ["Ge", 0.9197, 0.6077, 0.7575], ["Ge", 0.7323, 0.2232, 0.6291], ["O", 0.2108, 0.2704, 0.7232], ["Ge", 0.2976, 0.0735, 0.7873], ["O", 0.3519, 0.0285, 0.9068], ["O", 0.4493, 0.7509, 0.714], ["O", 0.8049, 0.3499, 0.7108], ["O", 0.3538, 0.7013, 0.6065], ["O", 0.7235, 0.6088, 0.6562], ["Ge", 0.0127, 0.0196, 0.8177], ["O", 0.6688, 0.8361, 0.6058], ["O", 0.6626, 0.8507, 0.9651], ["Sc", 0.1538, 0.9232, 0.8909], ["O", 0.7087, 0.5395, 0.9191], ["Ge", 0.0506, 0.4984, 0.64], ["O", 0.0241, 0.5091, 0.6048], ["O", 0.4286, 0.907, 0.7638], ["O", 0.4916, 0.5933, 0.8558], ["O", 0.3345, 0.1897, 0.6075], ["O", 0.1678, 0.8352, 0.9652], ["Sc", 0.1297, 0.3473, 0.8503], ["Ge", 0.7425, 0.7596, 0.6321], ["Sc", 0.1711, 0.3321, 0.6814], ["O", 0.1711, 0.6627, 0.8154], ["O", 0.6487, 0.3467, 0.9652], ["O", 0.925, 0.5163, 0.9113], ["O", 0.5555, 0.9661, 0.9157], ["Ge", 0.0369, 0.0214, 0.6407], ["O", 0.1143, 0.9311, 0.6569], ["Ge", 0.3202, 0.334, 0.6243], ["O", 0.4613, 0.7887, 0.8126], ["Sc", 0.501, 0.8627, 0.632], ["O", 0.6634, 0.7872, 0.7528], ["O", 0.6364, 0.0806, 0.6517], ["Sc", 0.9758, 0.667, 0.9426], ["Ge", 0.5315, 0.2335, 0.8326], ["O", 0.1677, 0.7435, 0.9127], ["O", 0.9759, 0.842, 0.9151], ["O", 0.9963, 0.5247, 0.9658], ["Ge", 0.6852, 0.0019, 0.9446], ["O", 0.155, 0.1045, 0.7928], ["O", 0.8307, 0.6755, 0.9671], ["Ge", 0.0875, 0.8156, 0.7238], ["O", 0.2516, 0.8412, 0.711], ["O", 0.581, 0.6149, 0.8026], ["Ge", 0.5506, 0.5672, 0.6689], ["O", 0.5689, 0.5752, 0.7049], ["O", 0.0999, 0.338, 0.7741], ["Ge", 0.746, 0.4356, 0.8942], ["O", 0.0722, 0.7851, 0.7603], ["O", 0.0732, 0.9681, 0.7171], ["O", 0.7609, 0.6055, 0.7656], ["O", 0.3558, 0.8959, 0.6543], ["O", 0.5092, 0.5161, 0.9669], ["O", 0.3284, 0.0992, 0.7513], ["O", 0.9629, 0.2089, 0.6851], ["Ge", 0.9596, 0.9814, 0.9313], ["O", 0.1594, 0.2018, 0.6482], ["O", 0.1657, 0.8338, 0.6064], ["O", 0.8626, 0.8881, 0.7984]]}, "structure_after_r2scan": {"lattice_angstrom": [[9.228, 5.328, 0.0], [-9.228, 5.328, 0.0], [0.0, 0.0, 47.9]], "sites_fractional": [["Si", 0.0052, 0.501, 0.5721], ["Si", 0.1682, 0.8319, 0.5729], ["Si", 0.0049, 0.0019, 0.5714], ["Si", 0.1702, 0.3362, 0.5715], ["Si", 0.3382, 0.6722, 0.5735], ["Si", 0.3354, 0.1688, 0.5731], ["Si", 0.4972, 0.4967, 0.5732], ["Si", 0.6684, 0.8328, 0.5721], ["Si", 0.5067, 0.0022, 0.5716], ["Si", 0.6684, 0.33, 0.5732], ["Si", 0.8332, 0.6705, 0.5733], ["Si", 0.8357, 0.1679, 0.5721], ["C", 0.169, 0.6672, 0.559], ["C", 0.3349, 0.0005, 0.5602], ["C", 0.1697, 0.1681, 0.5584], ["C", 0.3351, 0.503, 0.5589], ["C", 0.5033, 0.8342, 0.5584], ["C", 0.5025, 0.3326, 0.5595], ["C", 0.6645, 0.6638, 0.5594], ["C", 0.8353, 0.9999, 0.5593], ["C", 0.6701, 0.168, 0.558], ["C", 0.8346, 0.5013, 0.5608], ["C", 0.0014, 0.8325, 0.559], ["C", 0.0017, 0.3329, 0.5588], ["Si", 0.1677, 0.6672, 0.5199], ["Si", 0.3337, 0.0006, 0.5203], ["Si", 0.1678, 0.1674, 0.5196], ["Si", 0.3343, 0.5015, 0.5199], ["Si", 0.5009, 0.8335, 0.5197], ["Si", 0.5008, 0.3335, 0.5201], ["Si", 0.666, 0.666, 0.52], ["Si", 0.8337, 0.0004, 0.5199], ["Si", 0.6677, 0.1674, 0.5194], ["Si", 0.8337, 0.5007, 0.5205], ["Si", 0.0006, 0.8331, 0.5199], ["Si", 0.0007, 0.3335, 0.5197], ["C", 0.1667, 0.5, 0.5065], ["C", 0.3333, 0.8333, 0.5065], ["C", 0.1667, 1.0, 0.5065], ["C", 0.3333, 0.3333, 0.5065], ["C", 0.5, 0.6667, 0.5065], ["C", 0.5, 0.1667, 0.5065], ["C", 0.6667, 0.5, 0.5065], ["C", 0.8333, 0.8333, 0.5065], ["C", 0.6667, 1.0, 0.5065], ["C", 0.8333, 0.3333, 0.5065], ["C", 0.0, 0.6667, 0.5065], ["C", 0.0, 0.1667, 0.5065], ["Si", 0.1667, 0.5, 0.467], ["Si", 0.3333, 0.8333, 0.467], ["Si", 0.1667, 1.0, 0.467], ["Si", 0.3333, 0.3333, 0.467], ["Si", 0.5, 0.6667, 0.467], ["Si", 0.5, 0.1667, 0.467], ["Si", 0.6667, 0.5, 0.467], ["Si", 0.8333, 0.8333, 0.467], ["Si", 0.6667, 1.0, 0.467], ["Si", 0.8333, 0.3333, 0.467], ["Si", 0.0, 0.6667, 0.467], ["Si", 0.0, 0.1667, 0.467], ["C", 0.1667, 0.6667, 0.4538], ["C", 0.3333, 0.0, 0.4538], ["C", 0.1667, 0.1667, 0.4538], ["C", 0.3333, 0.5, 0.4538], ["C", 0.5, 0.8333, 0.4538], ["C", 0.5, 0.3333, 0.4538], ["C", 0.6667, 0.6667, 0.4538], ["C", 0.8333, 0.0, 0.4538], ["C", 0.6667, 0.1667, 0.4538], ["C", 0.8333, 0.5, 0.4538], ["C", 0.0, 0.8333, 0.4538], ["C", 0.0, 0.3333, 0.4538], ["Si", 0.1667, 0.6667, 0.4144], ["Si", 0.3333, 0.0, 0.4144], ["Si", 0.1667, 0.1667, 0.4144], ["Si", 0.3333, 0.5, 0.4144], ["Si", 0.5, 0.8333, 0.4144], ["Si", 0.5, 0.3333, 0.4144], ["Si", 0.6667, 0.6667, 0.4144], ["Si", 0.8333, 0.0, 0.4144], ["Si", 0.6667, 0.1667, 0.4144], ["Si", 0.8333, 0.5, 0.4144], ["Si", 0.0, 0.8333, 0.4144], ["Si", 0.0, 0.3333, 0.4144], ["C", 1.0, 0.5, 0.4014], ["C", 0.1667, 0.8333, 0.4014], ["C", 0.0, 0.0, 0.4014], ["C", 0.1667, 0.3333, 0.4014], ["C", 0.3333, 0.6667, 0.4014], ["C", 0.3333, 0.1667, 0.4014], ["C", 0.5, 0.5, 0.4014], ["C", 0.6667, 0.8333, 0.4014], ["C", 0.5, 1.0, 0.4014], ["C", 0.6667, 0.3333, 0.4014], ["C", 0.8333, 0.6667, 0.4014], ["C", 0.8333, 0.1667, 0.4014], ["Si", 1.0, 0.5, 0.3619], ["Si", 0.1667, 0.8333, 0.3619], ["Si", 0.0, 0.0, 0.3619], ["Si", 0.1667, 0.3333, 0.3619], ["Si", 0.3333, 0.6667, 0.3619], ["Si", 0.3333, 0.1667, 0.3619], ["Si", 0.5, 0.5, 0.3619], ["Si", 0.6667, 0.8333, 0.3619], ["Si", 0.5, 1.0, 0.3619], ["Si", 0.6667, 0.3333, 0.3619], ["Si", 0.8333, 0.6667, 0.3619], ["Si", 0.8333, 0.1667, 0.3619], ["C", 0.1667, 0.6667, 0.3487], ["C", 0.3333, 0.0, 0.3487], ["C", 0.1667, 0.1667, 0.3487], ["C", 0.3333, 0.5, 0.3487], ["C", 0.5, 0.8333, 0.3487], ["C", 0.5, 0.3333, 0.3487], ["C", 0.6667, 0.6667, 0.3487], ["C", 0.8333, 0.0, 0.3487], ["C", 0.6667, 0.1667, 0.3487], ["C", 0.8333, 0.5, 0.3487], ["C", 0.0, 0.8333, 0.3487], ["C", 0.0, 0.3333, 0.3487], ["H", 0.1667, 0.6667, 0.3264], ["H", 0.3333, 0.0, 0.3264], ["H", 0.1667, 0.1667, 0.3264], ["H", 0.3333, 0.5, 0.3264], ["H", 0.5, 0.8333, 0.3264], ["H", 0.5, 0.3333, 0.3264], ["H", 0.6667, 0.6667, 0.3264], ["H", 0.8333, 0.0, 0.3264], ["H", 0.6667, 0.1667, 0.3264], ["H", 0.8333, 0.5, 0.3264], ["H", 0.0, 0.8333, 0.3264], ["H", 0.0, 0.3333, 0.3264], ["Si", 0.9979, 0.5017, 0.999], ["Si", 0.1647, 0.8311, 0.9991], ["Si", 0.9959, 0.9966, 0.0004], ["Si", 0.1687, 0.3319, 0.9982], ["Si", 0.3318, 0.6688, 0.9988], ["Si", 0.329, 0.1639, 0.0005], ["Si", 0.5009, 0.5032, 0.0008], ["Si", 0.6632, 0.8338, 0.9998], ["Si", 0.5004, 0.9994, 0.9995], ["Si", 0.6618, 0.3348, 0.9995], ["Si", 0.8317, 0.6672, 0.0002], ["Si", 0.828, 0.1637, 0.998], ["C", 0.164, 0.6651, 0.0134], ["C", 0.3318, 0.9979, 0.0126], ["C", 0.1625, 0.1642, 0.0133], ["C", 0.331, 0.5, 0.0123], ["C", 0.4973, 0.8323, 0.0137], ["C", 0.495, 0.3322, 0.0136], ["C", 0.6653, 0.6686, 0.0136], ["C", 0.8302, 0.9993, 0.013], ["C", 0.6646, 0.1679, 0.0124], ["C", 0.8286, 0.4977, 0.0135], ["C", 0.9992, 0.8321, 0.0134], ["C", 0.9982, 0.3306, 0.0108], ["Si", 0.1669, 0.667, 0.0522], ["Si", 0.3335, 0.9996, 0.0521], ["Si", 0.1662, 0.1668, 0.0524], ["Si", 0.333, 0.5005, 0.0519], ["Si", 0.4998, 0.8334, 0.0524], ["Si", 0.4997, 0.3335, 0.0525], ["Si", 0.6671, 0.6678, 0.0525], ["Si", 0.833, 0.0004, 0.0522], ["Si", 0.6669, 0.1674, 0.0519], ["Si", 0.833, 0.4999, 0.0523], ["Si", 0.0006, 0.8334, 0.0524], ["Si", 0.0, 0.3329, 0.0513], ["C", 0.1667, 0.5, 0.0656], ["C", 0.3333, 0.8333, 0.0656], ["C", 0.1667, 1.0, 0.0656], ["C", 0.3333, 0.3333, 0.0656], ["C", 0.5, 0.6667, 0.0656], ["C", 0.5, 0.1667, 0.0656], ["C", 0.6667, 0.5, 0.0656], ["C", 0.8333, 0.8333, 0.0656], ["C", 0.6667, 1.0, 0.0656], ["C", 0.8333, 0.3333, 0.0656], ["C", 0.0, 0.6667, 0.0656], ["C", 0.0, 0.1667, 0.0656], ["Si", 0.1667, 0.5, 0.1051], ["Si", 0.3333, 0.8333, 0.1051], ["Si", 0.1667, 1.0, 0.1051], ["Si", 0.3333, 0.3333, 0.1051], ["Si", 0.5, 0.6667, 0.1051], ["Si", 0.5, 0.1667, 0.1051], ["Si", 0.6667, 0.5, 0.1051], ["Si", 0.8333, 0.8333, 0.1051], ["Si", 0.6667, 1.0, 0.1051], ["Si", 0.8333, 0.3333, 0.1051], ["Si", 0.0, 0.6667, 0.1051], ["Si", 0.0, 0.1667, 0.1051], ["C", 0.1667, 0.6667, 0.1183], ["C", 0.3333, 0.0, 0.1183], ["C", 0.1667, 0.1667, 0.1183], ["C", 0.3333, 0.5, 0.1183], ["C", 0.5, 0.8333, 0.1183], ["C", 0.5, 0.3333, 0.1183], ["C", 0.6667, 0.6667, 0.1183], ["C", 0.8333, 0.0, 0.1183], ["C", 0.6667, 0.1667, 0.1183], ["C", 0.8333, 0.5, 0.1183], ["C", 0.0, 0.8333, 0.1183], ["C", 0.0, 0.3333, 0.1183], ["Si", 0.1667, 0.6667, 0.1577], ["Si", 0.3333, 0.0, 0.1577], ["Si", 0.1667, 0.1667, 0.1577], ["Si", 0.3333, 0.5, 0.1577], ["Si", 0.5, 0.8333, 0.1577], ["Si", 0.5, 0.3333, 0.1577], ["Si", 0.6667, 0.6667, 0.1577], ["Si", 0.8333, 0.0, 0.1577], ["Si", 0.6667, 0.1667, 0.1577], ["Si", 0.8333, 0.5, 0.1577], ["Si", 0.0, 0.8333, 0.1577], ["Si", 0.0, 0.3333, 0.1577], ["C", 1.0, 0.5, 0.1707], ["C", 0.1667, 0.8333, 0.1707], ["C", 0.0, 0.0, 0.1707], ["C", 0.1667, 0.3333, 0.1707], ["C", 0.3333, 0.6667, 0.1707], ["C", 0.3333, 0.1667, 0.1707], ["C", 0.5, 0.5, 0.1707], ["C", 0.6667, 0.8333, 0.1707], ["C", 0.5, 1.0, 0.1707], ["C", 0.6667, 0.3333, 0.1707], ["C", 0.8333, 0.6667, 0.1707], ["C", 0.8333, 0.1667, 0.1707], ["Si", 1.0, 0.5, 0.2103], ["Si", 0.1667, 0.8333, 0.2103], ["Si", 0.0, 0.0, 0.2103], ["Si", 0.1667, 0.3333, 0.2103], ["Si", 0.3333, 0.6667, 0.2103], ["Si", 0.3333, 0.1667, 0.2103], ["Si", 0.5, 0.5, 0.2103], ["Si", 0.6667, 0.8333, 0.2103], ["Si", 0.5, 1.0, 0.2103], ["Si", 0.6667, 0.3333, 0.2103], ["Si", 0.8333, 0.6667, 0.2103], ["Si", 0.8333, 0.1667, 0.2103], ["C", 0.1667, 0.6667, 0.2234], ["C", 0.3333, 0.0, 0.2234], ["C", 0.1667, 0.1667, 0.2234], ["C", 0.3333, 0.5, 0.2234], ["C", 0.5, 0.8333, 0.2234], ["C", 0.5, 0.3333, 0.2234], ["C", 0.6667, 0.6667, 0.2234], ["C", 0.8333, 0.0, 0.2234], ["C", 0.6667, 0.1667, 0.2234], ["C", 0.8333, 0.5, 0.2234], ["C", 0.0, 0.8333, 0.2234], ["C", 0.0, 0.3333, 0.2234], ["H", 0.1667, 0.6667, 0.2458], ["H", 0.3333, 0.0, 0.2458], ["H", 0.1667, 0.1667, 0.2458], ["H", 0.3333, 0.5, 0.2458], ["H", 0.5, 0.8333, 0.2458], ["H", 0.5, 0.3333, 0.2458], ["H", 0.6667, 0.6667, 0.2458], ["H", 0.8333, 0.0, 0.2458], ["H", 0.6667, 0.1667, 0.2458], ["H", 0.8333, 0.5, 0.2458], ["H", 0.0, 0.8333, 0.2458], ["H", 0.0, 0.3333, 0.2458], ["O", 0.9231, 0.4067, 0.7746], ["O", 0.2555, 0.2599, 0.8739], ["O", 0.895, 0.5742, 0.8197], ["Sc", 0.3321, 0.8305, 0.9415], ["O", 0.5834, 0.2931, 0.6717], ["O", 0.0825, 0.3806, 0.7199], ["O", 0.846, 0.3512, 0.6503], ["O", 0.1804, 0.341, 0.6053], ["O", 0.854, 0.4076, 0.8662], ["O", 0.3771, 0.4382, 0.7459], ["O", 0.4186, 0.3362, 0.9239], ["O", 0.1841, 0.3244, 0.9641], ["Ge", 0.3908, 0.8237, 0.7271], ["O", 0.5311, 0.0094, 0.6048], ["O", 0.8136, 0.9806, 0.9205], ["O", 0.8257, 0.6868, 0.6071], ["O", 0.8517, 0.8977, 0.6512], ["O", 0.4091, 0.2537, 0.8324], ["Ge", 0.4199, 0.5558, 0.8223], ["O", 0.4415, 0.0744, 0.7998], ["O", 0.2385, 0.4107, 0.8197], ["Ge", 0.2074, 0.0623, 0.7226], ["O", 0.3777, 0.3963, 0.6591], ["O", 0.1172, 0.6876, 0.8642], ["O", 0.8005, 0.1006, 0.7396], ["O", 0.5664, 0.7043, 0.652], ["O", 0.6832, 0.2763, 0.8159], ["Ge", 0.5783, 0.4291, 0.9445], ["Ge", 0.2974, 0.7106, 0.7899], ["Ge", 0.6552, 0.1461, 0.7425], ["O", 0.9643, 0.3253, 0.8242], ["O", 0.8069, 0.1445, 0.964], ["O", 0.054, 0.8543, 0.8435], ["O", 0.0108, 0.0021, 0.6046], ["Ge", 0.5095, 0.6038, 0.7321], ["Ge", 0.52, 0.0635, 0.8954], ["O", 0.1265, 0.4282, 0.8819], ["Ge", 0.7032, 0.6631, 0.7843], ["O", 0.3226, 0.1008, 0.6956], ["O", 0.0423, 0.6371, 0.6551], ["Ge", 0.2566, 0.2399, 0.9428], ["O", 0.3189, 0.1558, 0.9666], ["O", 0.9743, 0.0697, 0.8418], ["Sc", 0.7672, 0.4349, 0.681], ["O", 0.9089, 0.5721, 0.7197], ["Ge", 0.0709, 0.5455, 0.89], ["O", 0.6609, 0.2206, 0.9099], ["O", 0.5119, 0.0582, 0.8585], ["Ge", 0.4309, 0.3592, 0.8629], ["O", 0.4771, 0.4763, 0.6072], ["Ge", 0.8986, 0.2222, 0.7129], ["O", 0.5894, 0.3588, 0.8724], ["O", 0.2217, 0.5448, 0.7695], ["Sc", 0.4776, 0.0826, 0.6782], ["Ge", 0.0748, 0.7046, 0.8285], ["O", 0.1255, 0.1239, 0.9195], ["Ge", 0.8465, 0.3948, 0.8298], ["O", 0.9923, 0.9894, 0.9668], ["Ge", 0.1728, 0.8092, 0.6426], ["O", 0.52, 0.9959, 0.7146], ["O", 0.1553, 0.4536, 0.6573], ["Ge", 0.0848, 0.4128, 0.7946], ["O", 0.3318, 0.6822, 0.9654], ["O", 0.5056, 0.9899, 0.9655], ["O", 0.6653, 0.3098, 0.6072], ["Ge", 0.1872, 0.3514, 0.746], ["O", 0.8357, 0.1742, 0.6062], ["O", 0.2198, 0.8292, 0.8043], ["Ge", 0.9003, 0.5385, 0.7589], ["Ge", 0.7132, 0.1987, 0.6273], ["O", 0.1658, 0.2016, 0.7233], ["Ge", 0.2665, 0.0014, 0.7877], ["O", 0.3382, 0.9913, 0.9055], ["O", 0.431, 0.6926, 0.715], ["O", 0.7696, 0.2839, 0.711], ["O", 0.3509, 0.6952, 0.6068], ["O", 0.7142, 0.5826, 0.6551], ["Ge", 0.9864, 0.9463, 0.8214], ["O", 0.6653, 0.8248, 0.6065], ["O", 0.6573, 0.8389, 0.9657], ["Sc", 0.1447, 0.8667, 0.8882], ["O", 0.7101, 0.5167, 0.9191], ["Ge", 0.0285, 0.4773, 0.6408], ["O", 0.0181, 0.4998, 0.6054], ["O", 0.3944, 0.839, 0.7634], ["O", 0.4719, 0.5394, 0.8563], ["O", 0.3314, 0.1808, 0.6075], ["O", 0.1641, 0.8237, 0.9649], ["Sc", 0.1068, 0.2791, 0.8533], ["Ge", 0.7363, 0.7401, 0.6322], ["Sc", 0.1547, 0.3043, 0.6811], ["O", 0.1458, 0.5916, 0.814], ["O", 0.6437, 0.3373, 0.9655], ["O", 0.9178, 0.4899, 0.9117], ["O", 0.5479, 0.9369, 0.9165], ["Ge", 0.0303, 0.0037, 0.6404], ["O", 0.1145, 0.9199, 0.6565], ["Ge", 0.3138, 0.3222, 0.6242], ["O", 0.4352, 0.7216, 0.8123], ["Sc", 0.4993, 0.8476, 0.6322], ["O", 0.6408, 0.7213, 0.7555], ["O", 0.6302, 0.0653, 0.6526], ["Sc", 0.9679, 0.6488, 0.942], ["Ge", 0.5139, 0.1718, 0.8306], ["O", 0.1634, 0.7058, 0.9134], ["O", 0.9882, 0.834, 0.9154], ["O", 0.9921, 0.5131, 0.9661], ["Ge", 0.6852, 0.987, 0.9443], ["O", 0.1263, 0.0315, 0.7964], ["O", 0.83, 0.6666, 0.9669], ["Ge", 0.0639, 0.7492, 0.7247], ["O", 0.2244, 0.772, 0.7107], ["O", 0.5505, 0.5406, 0.8027], ["Ge", 0.545, 0.5454, 0.6685], ["O", 0.5777, 0.5476, 0.7042], ["O", 0.0823, 0.2677, 0.7751], ["Ge", 0.7374, 0.3971, 0.8953], ["O", 0.0556, 0.7146, 0.7613], ["O", 0.0412, 0.8964, 0.7182], ["O", 0.7444, 0.5395, 0.7682], ["O", 0.349, 0.875, 0.6546], ["O", 0.5107, 0.5106, 0.9668], ["O", 0.288, 0.0299, 0.7519], ["O", 0.9456, 0.1693, 0.6828], ["Ge", 0.9642, 0.9718, 0.9309], ["O", 0.1542, 0.1841, 0.648], ["O", 0.1634, 0.826, 0.6065], ["O", 0.8327, 0.8113, 0.8033]]}, "definitions": "The barrier for holes is the channel's valence edge less the insulator's, and that for electrons is the insulator's conduction edge less the channel's. By our own rule, the glass's valence edge passes over one filled level for every 20 anions, which in oxides usually puts it 0.2 to 0.7 eV under the highest, and with nitrogen can put it further. Its conduction edge passes over up to as many empty levels that are spread over fewer than ten atoms.", "run_times": ["r²SCAN and HSE06 on the channel's crystal (8 atoms): 8 s on 16 vCPUs (Intel Xeon).", "melt, quench and vibrations of the glass with PET-MAD, 6 runs (116 atoms): 2,376 to 3,223 s each on 4 vCPUs (AMD EPYC).", "r²SCAN relaxation of the glass in the DFT code, 6 runs (116 atoms): 226 to 711 s each on 16 vCPUs (AMD EPYC, Intel Xeon).", "levels of the glass in the DFT code, once with HSE06 and twice with dielectric-dependent PBE0, 6 runs (116 atoms): 438 to 780 s each on 16 vCPUs (AMD EPYC).", "melt and quench of the insulator on the channel with PET-MAD, 10 runs (296 atoms): 1,007 to 4,465 s each on 16 vCPUs (AMD EPYC, Intel Xeon).", "r²SCAN relaxation of the stack in the DFT code, 10 runs (392 atoms): 260 to 508 s each on 16 vCPUs (AMD EPYC, Intel Xeon)."]}